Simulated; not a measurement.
{"formula": "Rb3KAg2P2", "space_group": "Pm", "property": "spin–orbit splittings at the band edges", "method": {"name": "r²SCAN with spin–orbit coupling", "program": "dft", "known_error": "In our tests on 11 semiconductors with no atom heavier than tellurium, r²SCAN's split-off energies were typically 5% under the measured ones (in Carrier and Wei, arXiv:cond-mat/0403409), while its gaps are usually too narrow, and its spin splittings have had only one test against measurement (Sakano et al., arXiv:1205.3005)."}, "notes": ["The bands, and so the gap, were made self-consistent with spin–orbit coupling, with no atom moved.", "The remaining notes are on the crystal's structure and ground state.", "The gap in r²SCAN+rVV10 is typically 20 to 30% too narrow, by our tests."], "values": {"r²SCAN_gap_without_the_coupling_eV": 1.43, "r²SCAN_gap_with_the_coupling_eV": 1.42, "valence_top_at": "Γ", "conduction_bottom_at": "Γ", "valence_spin_splitting_meV": 0, "valence_spin_splitting_coefficient_α_eV_Å": "under 0.05", "conduction_spin_splitting_meV": 0, "conduction_spin_splitting_coefficient_α_eV_Å": 0.07}, "structure": {"cell": {"a": 6.329, "b": 5.991, "c": 6.472, "beta": 104.67}, "sites": [["Rb", "1a", 0, 0, 0], ["Rb", "1a", 0.3449, 0, 0.6625], ["Rb", "1b", 0.0735, 0.5, 0.3765], ["K", "1b", 0.7289, 0.5, 0.7102], ["Ag", "2c", 0.5381, 0.25, 0.1908], ["P", "1a", 0.7809, 0, 0.4412], ["P", "1b", 0.3002, 0.5, 0.9363]], "relaxed_in": "r²SCAN+rVV10", "starting_structure": "a calculated one from the Open Quantum Materials Database"}, "ground_state": {"method": "r²SCAN+rVV10", "program": "dft", "energy_above_hull_meV_per_atom": 4, "magnetic_order": "none"}, "notes_on_the_results": {"notes": ["Without the coupling, neither edge is a threefold level that lies clear of the other bands, so no split-off energy is given.", "Spins at the valence edge: the band's two branches lie within 1 meV of each other. Near Γ they have no splitting that is linear in k, or one with a coefficient under 0.05 eV Å. The fit gives about 0.014, which is too small to be resolved here.", "Spins at the conduction edge: the band's two branches lie within 1 meV of each other. Near Γ they part by 2αk, with a linear coefficient α of 0.07 eV Å along [0 1 0], under 0.05 roughly along [1 0 1], and next to nothing at right angles to both. The spins mix Rashba's pattern with Dresselhaus's. Their component along any one axis makes up at most 88% of their squared length, with each direction of k weighted by its splitting squared. Rashba's pattern makes up 47% of the spins' squared length, with the same weights."]}, "run_times": {"this_property": ["r²SCAN single point, 2 runs (8 atoms): 10 s (36 k-points) and 19 s (160 k-points) on 4 vCPUs (Intel Xeon).", "r²SCAN single point with band energies, 2 runs (8 atoms, 36 k-points): 10 s (bands at 5 k-points) and 25 s (bands at 111 k-points) on 4 vCPUs (Intel Xeon).", "r²SCAN+SOC single point with band energies (8 atoms, 36 k-points, with a search for the band edges over many further k-points): 38 s on 16 vCPUs (Intel Xeon).", "Together these used 14 vCPU-minutes."]}}